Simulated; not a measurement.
{"formula": "Sr2TiO4", "space_group": "I4/mmm", "property": "the electronic and static permittivities, Born charges and optical vibrations at Γ", "method": {"name": "the dielectric response, starting from the crystal as relaxed in revPBE", "program": "our DFT code", "run_in": "revPBE", "as_run": ["Our DFT code calculated the response to a field and the vibrations at Γ by perturbation theory in revPBE, for the relaxed crystal."], "by_quantity": ["birefringence: revPBE, of the electrons alone, at long wavelengths; in size", "refractive index: revPBE, of the electrons alone, at long wavelengths"], "in_general": "Perturbation theory gives the electronic permittivity and, except in most magnets, the Born charges. Where it can't take the ground state's functional, another stands in. Harmonic vibrations give the ions' part. Against measurements, r²SCAN's electronic permittivity was typically 5% off (HSE06's 2%), at worst 31% high or 66% low, and the top frequency 3%. Across 120 crystals, r²SCAN's static permittivity was typically 4% off below 20, and 21% above. Our DFT code gives the electrons' response and force constants. A repeat uses VASP. Our own scripts take slopes where runs give only forces or Berry phases, impose symmetry and sum rules, find the modes, and apply Gonze and Lee's formulas."}, "notes": ["Our DFT code calculated the response to a field and the vibrations at Γ by perturbation theory in revPBE, for the relaxed crystal."], "caution": "Some of these results are doubtful; see the notes after them.", "values": {"electronic_permittivity": 4.94, "static_permittivity": null, "refractive_index": 2.223, "birefringence": 0.072, "lowest_optical_vibration_at_Γ_in_cm⁻¹": 36, "highest_vibration_at_Γ_without_the_longitudinal_shift_in_cm⁻¹": 525, "highest_vibration_at_Γ_with_the_longitudinal_shift_in_cm⁻¹": 665}, "structure": {"cell": {"a": 3.95, "c": 12.741}, "sites": [["Sr", "4e", 0, 0, 0.3549], ["Ti", "2a", 0, 0, 0], ["O", "4c", 0, 0.5, 0], ["O", "4e", 0, 0, 0.1578]], "relaxed_in": "revPBE", "starting_structure": "a measured one from the Crystallography Open Database"}, "notes_on_the_results": {"notes": ["Electronic permittivity ε∞, with the ions held: 5.05 in the plane of a and b and 4.73 along c, with a mean of 4.94. Well below the gap and above the vibrations, the mean gives a refractive index of 2.223, and the birefringence is 0.072, with the lower index for a field along c.", "Born charges in e, as means over directions: Sr +2.50, Ti +6.36 (principal values +5.13, +6.98 and +6.98), O1 −3.03 (principal values −5.58, −2.02 and −1.49), O2 −2.65 (principal values −3.79, −2.08 and −2.08).", "The static permittivity is too unsure to count as a result. A polar vibration, at 36 cm⁻¹, is too near zero to tell whether the crystal would distort, since for such a vibration a real frequency under 49 cm⁻¹ can't be told from an imaginary one. As calculated, the static permittivity would be 1233 in the plane of a and b and 23.6 along c, with a mean of 830. The polar vibrations' mean frequency, weighted by what each adds and taken over inverse squares, is only roughly 37 cm⁻¹.", "Optical vibrations at Γ, without the longitudinal shift, in cm⁻¹: 36* (×2), 101 (×2), 149* (×2), 187, 189*, 218* (×2), 263 (×2), 295, 307*, 464*, 499* (×2), 525. Those marked * are infrared-active. The lowest one's kinetic energy is 71% O and 23% Ti, and the highest one's 99% O. With the field that a long polar wave brings, the highest frequency in any direction is 665 cm⁻¹, and that vibration's kinetic energy is 82% O and 16% Ti."], "on_the_method": {"caveats": ["The static permittivity is too unsure to count as a result. A polar vibration, at 36 cm⁻¹, is too near zero to tell whether the crystal would distort, since for such a vibration a real frequency under 49 cm⁻¹ can't be told from an imaginary one."]}}, "run_times": {"this_calculation": ["Our DFT code, revPBE DFPT Γ-point phonons, permittivity and Born charges with their ground state (7 atoms, 147 k-points, 256-point k-mesh for the field's response in a reduced basis): 4.9 min on 4 vCPUs (Intel Xeon)."]}}